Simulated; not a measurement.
{"material": "amorphous Al₄₆Hf₃₁Si₁₈Ti₅ oxide", "family": "amorphous high-κ oxides", "design": {"base": "Al", "second": "Ti", "second_percent": 5, "third": "Hf", "third_percent": 31, "fourth": "Si", "fourth_percent": 18, "nitrogen": 0}, "nominal_atomic_percent": {"Al": 16.61, "Hf": 11.19, "O": 63.9, "Si": 6.5, "Ti": 1.81}, "method": "One cell of this glass, which learned potentials quenched from the melt and DFT then relaxed. One cell's values scatter about the glass's. Springs kept the hot anions from pairing. So fast a quench leaves more disorder than a real glass has, and the composition may really crystallise or unmix. VASP then calculated the cells in r²SCAN+rVV10 at one k-point, without spin. A cell counts as relaxed if no force is over 0.15 eV/Å. A learned potential proposes how the ions follow a strain or a field, and directions in which it slides are pinned. That can leave one cell's modulus a fifth too high. The moduli are Voigt's averages, an upper bound. Neighbours are counted within 1.32 times the cation's usual distance to its three nearest anions, and their means are over the cations. The mean bond length averages each kind of bond's median. The formation energy is from the elements' crystals and molecules, whose runs had their own cutoff and k-meshes, with no correction. The electrons' responses are plain r²SCAN's. The spectrum is of independent electrons on a finer mesh, with the empty bands raised by HSE06's shift. Tauc's line is fitted where α is 30,000 to 200,000 per cm, and no gap is given where it ends well below the cells' lowest transitions. The index is at 633 nm, from ε∞ in a finite field, with that spectrum's dispersion.", "check_against_measurements": {"summary": "Against measurements on dense films and bulk glasses of oxides and oxynitrides, this method's mean error, and its root-mean-square error in a change, were: density 1% low and 5% (45 cases); Young's modulus 18% low and 21% (29 cases); index 1% high and 3% (34 cases); dielectric constant κ 3% low and 37% (76 cases); Tauc gap 13% low and 23% (31 cases, and 1 with no value). Over amorphous materials of all sorts, they were 1% high and 2% for 50 bond lengths, and 1% high and 13% for 53 coordination numbers. No formation energy or thermal conductivity was compared.", "properties": {"density": {"bar": "met", "least_change_taken_as_resolved": "12%"}, "Young's modulus": {"bar": "missed, with an error in a change of 21% (23% among films), against a bar of 11% and 64% for predicting no change", "least_change_taken_as_resolved": "26%"}, "refractive index": {"bar": "missed, with an error in a change of 4.1% among films, against a bar of 3.5% and 19% for predicting no change", "least_change_taken_as_resolved": "7%"}, "dielectric constant κ": {"bar": "missed, with an error in a change of 37% (45% among films), against a bar of 15% and 90% for predicting no change", "least_change_taken_as_resolved": "57%"}, "Tauc gap": {"bar": "missed, with an error in a change of 23%, against a bar of 9% and 39% for predicting no change", "least_change_taken_as_resolved": "26%"}, "mean bond length": {"bar": "missed, with an error in a change of 2.7% among films, against a bar of 2% and 22% for predicting no change", "least_change_taken_as_resolved": "4%"}, "mean coordination number": {"bar": "missed, with an error in a change of 13% (15% among films), against a bar of 10% and 69% for predicting no change", "least_change_taken_as_resolved": "17%"}}}, "atoms_in_the_cell": {"Al": 18, "Hf": 11, "O": 65, "Si": 7, "Ti": 1}, "density_g_per_cm3": 4.959, "youngs_modulus_gpa": 109.246, "mean_coordination": 4.865, "mean_bond_length_angstrom": 1.881, "formation_energy_ev_per_atom": -3.302, "static_dielectric_constant": 9.633, "refractive_index": 1.769, "tauc_gap_ev": 5.543, "bulk_modulus_gpa": 100.301, "shear_modulus_gpa": 41.429, "electronic_dielectric_constant": 3.068, "hse06_gap_between_levels_at_gamma_ev": 5.008, "failures": [], "structure_from_the_learned_potential": {"cubic_cell_side_angstrom": 10.765, "positions_angstrom": {"Al": [[0.778, 4.319, 4.095], [0.135, 1.904, 9.38], [2.337, 2.119, 0.888], [2.013, 5.95, 7.067], [4.88, 2.098, 3.936], [6.868, 1.422, 6.324], [3.026, 4.331, 2.802], [10.088, 2.61, 1.991], [0.557, 5.875, 1.232], [1.492, 8.968, 8.217], [3.653, 10.587, 9.81], [8.643, 6.559, 0.225], [1.848, 1.487, 3.775], [8.604, 3.628, 4.76], [9.251, 3.65, 10.617], [3.895, 8.015, 5.318], [3.929, 10.731, 1.921], [7.918, 5.418, 7.282]], "Hf": [[0.166, 3.75, 7.132], [8.757, 9.597, 7.643], [9.477, 0.468, 4.599], [2.852, 4.31, 9.87], [3.774, 0.317, 6.597], [0.72, 9.455, 2.394], [3.147, 7.589, 10.267], [6.569, 9.152, 0.192], [6.074, 5.262, 10.368], [7.291, 0.245, 2.514], [4.936, 5.337, 5.064]], "O": [[4.779, 3.629, 9.376], [3.178, 3.656, 1.165], [6.243, 2.05, 2.754], [7.415, 0.068, 7.194], [10.236, 6.778, 10.263], [1.382, 7.48, 2.006], [10.402, 9.839, 0.804], [9.188, 1.1, 2.674], [8.287, 3.183, 1.498], [4.048, 0.745, 8.428], [6.606, 4.908, 8.354], [8.125, 4.977, 10.426], [9.99, 0.326, 8.975], [7.48, 0.292, 0.45], [2.237, 1.182, 5.566], [7.91, 7.148, 3.932], [4.776, 9.192, 10.067], [3.595, 1.127, 3.219], [8.628, 6.666, 8.246], [4.232, 9.26, 6.404], [4.327, 6.076, 9.768], [2.257, 9.456, 9.73], [3.88, 7.611, 1.354], [7.722, 10.348, 4.29], [9.899, 8.822, 3.571], [0.951, 1.885, 7.792], [4.55, 3.791, 3.822], [6.929, 7.118, 0.089], [7.249, 4.237, 3.783], [10.223, 10.544, 6.394], [1.784, 10.299, 7.153], [2.326, 7.408, 8.169], [2.135, 3.224, 3.952], [10.511, 4.272, 0.911], [9.014, 4.363, 6.349], [5.534, 10.098, 1.889], [3.428, 6.406, 5.971], [3.649, 5.963, 3.278], [0.255, 5.853, 7.778], [2.177, 4.403, 8.003], [6.527, 2.489, 7.623], [3.597, 0.92, 0.444], [1.07, 1.876, 2.072], [5.505, 7.485, 4.761], [9.957, 3.421, 8.93], [5.984, 4.414, 1.378], [10.711, 2.08, 5.662], [10.573, 8.415, 8.194], [9.875, 1.876, 0.159], [2.487, 9.867, 1.815], [9.989, 3.61, 3.641], [1.927, 5.931, 10.714], [8.1, 2.001, 5.198], [1.677, 2.58, 10.104], [9.384, 6.79, 1.828], [7.83, 8.34, 6.324], [1.03, 4.98, 5.69], [6.841, 5.923, 5.959], [5.28, 1.296, 5.452], [2.912, 8.351, 3.923], [0.675, 0.113, 3.875], [7.834, 8.924, 1.909], [1.341, 5.156, 2.682], [4.758, 4.119, 6.604], [8.172, 9.295, 9.626]], "Si": [[2.95, 7.341, 2.65], [5.562, 3.686, 7.929], [6.955, 3.551, 2.332], [10.171, 6.884, 8.637], [7.074, 7.427, 5.273], [0.84, 0.83, 6.52], [8.769, 7.945, 2.838]], "Ti": [[9.237, 10.743, 10.594]]}}, "structure_relaxed_by_dft": {"cubic_cell_side_angstrom": 10.773, "positions_angstrom": {"Al": [[0.774, 4.334, 4.098], [0.142, 1.897, 9.384], [2.339, 2.117, 0.887], [2.012, 5.944, 7.072], [4.894, 2.094, 3.939], [6.875, 1.43, 6.326], [3.031, 4.336, 2.81], [10.101, 2.616, 1.986], [0.552, 5.88, 1.231], [1.505, 8.967, 8.22], [3.658, 10.596, 9.817], [8.64, 6.55, 0.221], [1.858, 1.493, 3.778], [8.602, 3.665, 4.756], [9.258, 3.647, 10.621], [3.881, 8.015, 5.343], [3.941, 10.734, 1.923], [7.915, 5.44, 7.278]], "Hf": [[0.164, 3.751, 7.143], [8.775, 9.594, 7.646], [9.488, 0.528, 4.623], [2.853, 4.32, 9.882], [3.775, 0.323, 6.606], [0.719, 9.478, 2.407], [3.141, 7.597, 10.296], [6.576, 9.151, 0.199], [6.079, 5.265, 10.363], [7.318, 0.226, 2.521], [4.939, 5.345, 5.051]], "O": [[4.775, 3.641, 9.376], [3.171, 3.659, 1.166], [6.264, 2.042, 2.765], [7.466, 0.091, 7.189], [10.235, 6.782, 10.271], [1.38, 7.497, 1.989], [10.408, 9.849, 0.807], [9.198, 1.108, 2.679], [8.298, 3.178, 1.49], [4.045, 0.76, 8.438], [6.605, 4.92, 8.348], [8.129, 4.97, 10.42], [10.004, 0.321, 8.974], [7.497, 0.284, 0.452], [2.24, 1.184, 5.566], [7.896, 7.159, 3.931], [4.778, 9.204, 10.088], [3.605, 1.13, 3.216], [8.632, 6.686, 8.246], [4.226, 9.265, 6.427], [4.316, 6.081, 9.794], [2.259, 9.466, 9.734], [3.89, 7.61, 1.368], [7.749, 10.375, 4.313], [9.94, 8.772, 3.557], [0.951, 1.88, 7.796], [4.55, 3.786, 3.823], [6.932, 7.122, 0.086], [7.249, 4.251, 3.767], [10.237, 10.542, 6.393], [1.791, 10.304, 7.16], [2.325, 7.402, 8.175], [2.127, 3.233, 3.95], [10.521, 4.267, 0.913], [9.018, 4.39, 6.349], [5.55, 10.11, 1.888], [3.425, 6.399, 5.982], [3.651, 5.969, 3.287], [0.253, 5.849, 7.79], [2.177, 4.396, 8.012], [6.532, 2.487, 7.636], [3.595, 0.913, 0.449], [1.071, 1.868, 2.072], [5.491, 7.506, 4.769], [9.968, 3.416, 8.937], [5.98, 4.39, 1.355], [10.712, 2.091, 5.671], [10.591, 8.421, 8.198], [9.886, 1.87, 0.155], [2.504, 9.859, 1.83], [9.996, 3.613, 3.643], [1.914, 5.938, 10.718], [8.095, 2.041, 5.205], [1.677, 2.573, 10.111], [9.379, 6.762, 1.826], [7.825, 8.347, 6.329], [1.027, 4.982, 5.697], [6.836, 5.929, 5.953], [5.287, 1.295, 5.459], [2.889, 8.344, 3.95], [0.673, 0.129, 3.892], [7.85, 8.928, 1.918], [1.343, 5.175, 2.687], [4.77, 4.119, 6.593], [8.173, 9.299, 9.624]], "Si": [[2.943, 7.351, 2.659], [5.562, 3.689, 7.93], [6.957, 3.541, 2.321], [10.179, 6.891, 8.644], [7.061, 7.442, 5.274], [0.846, 0.823, 6.522], [8.782, 7.927, 2.837]], "Ti": [[9.242, 10.747, 10.591]]}}, "run_times": ["melt and quench on the learned potential PET-MAD-S 1.6 (with VASP's single points, to correct its pressure), 6 runs (97 to 102 atoms): 3,020 to 7,319 s each on 4 vCPUs (AMD EPYC, Intel Xeon).", "r²SCAN+rVV10 relaxation in VASP, 6 runs (97 to 102 atoms): 266 to 1,502 s each on 16 vCPUs (AMD EPYC, Intel Xeon).", "r²SCAN response to a field in VASP, 4 runs (97 to 102 atoms): 1,308 to 2,077 s each on 16 vCPUs (AMD EPYC).", "r²SCAN+rVV10 force constants in VASP, 4 runs (97 to 102 atoms): 507 to 1,173 s each on 16 vCPUs (AMD EPYC, Intel Xeon).", "r²SCAN+rVV10 elastic constants in VASP, 6 runs (97 to 102 atoms): 657 to 1,997 s each on 16 vCPUs (AMD EPYC, Intel Xeon).", "HSE06 levels in VASP, 4 runs (97 to 102 atoms): 182 to 725 s each on 16 vCPUs (AMD EPYC).", "r²SCAN optical spectrum in VASP, 4 runs (97 to 102 atoms): 647 to 880 s each on 16 vCPUs (AMD EPYC)."]}